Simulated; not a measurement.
{"formula": "Y6Rh5In", "space_group": "Immm", "property": "relaxed structure and formation energy", "method": {"name": "r²SCAN", "program": "dft", "known_error": "On alloys and other crystals with few anions or none in our tests, it missed measured formation enthalpies by 0.05 eV per atom and volumes by 1.5% on average. Its competing phases and elements may have used any of our builds. Put on one zero, their energies agreed within 0.13 meV per atom in nine of ten, but about one magnetic run in fifty ended in another state."}, "notes": ["A learned potential took the relaxation's first steps, and DFT finished it. No distortion of lower symmetry was looked for, except any that an order of spins or orbitals brings, so the crystal may be unstable against one.", "The hull is built from a list of measured and predicted phases of these elements, in the same method. Most of those were relaxed by a learned potential and then loosely by DFT, which in a few left the potential's cell as it was.", "In our tests the cohesive energies of 22 transition metals missed by 0.4 eV per atom on average, and a compound carries its elements' errors in proportion.", "The states at the Fermi level are averaged over about 0.1 eV.", "A label such as Y1 counts that element's sites, in the structure's order.", "The formation energy is relative to hcp Y (ferromagnetic in r²SCAN, unlike the real metal; the moments lower that metal by about 40 meV per Y atom), fcc Rh and tetragonal In.", "Our list of phases has no other structure of this formula, so none was compared."], "structure": {"cell": {"a": 4.889, "b": 7.024, "c": 14.663}, "sites": [["Y", "4g", 0, 0.2331, 0], ["Y", "8l", 0, 0.258, 0.3276], ["Rh", "2b", 0, 0.5, 0.5], ["Rh", "4i", 0, 0, 0.1682], ["Rh", "4j", 0.5, 0, 0.3379], ["In", "2c", 0.5, 0.5, 0]], "relaxed_in": "r²SCAN", "before_relaxation": {"source": "a calculated one from the Alexandria database", "space_group": "Immm", "cell": {"a": 4.874, "b": 7.166, "c": 14.66}, "sites": [["Y", "4g", 0, 0.2322, 0], ["Y", "8l", 0, 0.2586, 0.3279], ["Rh", "2b", 0, 0.5, 0.5], ["Rh", "4i", 0, 0, 0.1686], ["Rh", "4j", 0.5, 0, 0.3384], ["In", "2c", 0.5, 0.5, 0]]}}, "values": {"formation_energy_eV_per_atom": -0.779, "energy_above_hull_meV_per_atom": 65, "cohesive_energy_eV_per_atom": 5.31, "band_gap_eV": 0.0, "states_at_fermi_level_per_eV_per_atom": 0.55, "unenhanced_sommerfeld_coefficient_mJ_per_K2_per_mol_of_atoms": 1.29, "density_g_per_cm3": 7.67, "volume_Å3_per_atom": 20.98, "magnetic_order": "none", "dimensions_of_bonding": 3, "is_polar": false, "nearest_neighbours_Å": {"Y–Rh": 2.94, "Y–In": 3.08}, "neighbours": {"Y1": "6 Rh (2 at 2.94, 2 at 2.96 and 2 at 3.03 Å), 2 In at 3.08 Å and 5 Y (1 at 3.27 and 4 at 3.52 Å)", "Y2": "7 Rh (2 at 2.96, 2 at 2.98 and 3 at 3.05 Å), 1 In at 3.11 Å and 6 Y at 3.34 to 3.62 Å", "Rh1": "8 Y (4 at 2.94 and 4 at 3.05 Å), 4 Rh at 3.47 Å and 2 In at 3.51 Å", "Rh2": "8 Y (4 at 2.96 and 4 at 2.98 Å) and 6 Rh (2 at 3.47, 2 at 3.49 and 2 at 3.51 Å)", "Rh3": "8 Y (2 at 2.96, 2 at 3.03 and 4 at 3.05 Å), 2 In at 3.41 Å and 4 Rh (2 at 3.49 and 2 at 3.51 Å)", "In": "8 Y (4 at 3.08 and 4 at 3.11 Å) and 6 Rh (4 at 3.41 and 2 at 3.51 Å)"}, "lowest_mixture_of_other_formulas": [{"formula": "YRh", "space_group": "Pm-3m", "share_of_atoms": 0.721, "formation_energy_eV_per_atom": -0.874, "structure_is_from": "the Materials Project"}, {"formula": "Y11Rh4In9", "space_group": "Cmmm", "share_of_atoms": 0.197, "formation_energy_eV_per_atom": -0.78, "structure_is_from": "Alexandria"}, {"formula": "Y21Rh10In4", "space_group": "I4/mcm", "share_of_atoms": 0.082, "formation_energy_eV_per_atom": -0.734, "structure_is_by_analogy": true}], "energy_above_that_mixture_meV_per_atom": 65}, "notes_on_the_results": {"notes": ["No lower state came from starting with parallel or opposed spins."]}, "run_times": {"relaxation_and_ground_state": ["The learned potential PET-MAD, first guess at the structure, which DFT may not use (12 atoms): 12 s on 4 vCPUs (AMD EPYC).", "r²SCAN single point, 10 runs (12 atoms): from 13 s (135 k-points, light settings) to 44 s (135 k-points, spin-polarised, light settings) on 4 vCPUs (Intel Xeon), summing to 5.2 min.", "r²SCAN single point (12 atoms, 360 k-points): 7 s on 16 vCPUs (AMD EPYC).", "r²SCAN relaxation, 2 runs (12 atoms, 5 steps): 12 s (360 k-points) and 14 s (144 k-points) on 16 vCPUs.", "r²SCAN single point with band energies (12 atoms, 200 k-points, bands at 162 k-points): 19 s on 16 vCPUs (Intel Xeon).", "Together these used 35 vCPU-minutes."]}}